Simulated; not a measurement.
{"formula": "Ba6PdAg5", "space_group": "Cmmm", "property": "Bader charges", "method": {"name": "r²SCAN, with Bader's analysis of the density", "program": "our DFT code", "known_error": "In our tests on over 100 crystals, our DFT code's and VASP's mean charges of an element differed by 0.01 e in the median, and by about 0.3 e at most, in perchlorates, where our DFT code's match a calculation with all the electrons."}, "notes": ["A Bader charge is not an oxidation state: in a salt it's usually smaller, and in an alloy it also counts how the atoms share the space.", "Our own script averages the atoms' charges, and gives any maximum of the density on a bond between two like atoms of a non-metal or metalloid to those atoms.", "Electrons between the atoms, as in an electride, count as an atom's unless the density has a maximum there."], "structure": {"cell": {"a": 5.711, "b": 17.086, "c": 8.098}, "sites": [["Ba", "4k", 0, 0, 0.2399], ["Ba", "8n", 0, 0.3381, 0.2465], ["Pd", "2b", 0.5, 0, 0], ["Ag", "2c", 0.5, 0, 0.5], ["Ag", "4i", 0, 0.1722, 0], ["Ag", "4j", 0, 0.1668, 0.5]], "relaxed_in": "r²SCAN", "starting_structure": "a calculated one from the Alexandria database"}, "values": {"mean_charges_e": {"Ba": 1.14, "Pd": -1.43, "Ag": -1.08}, "mean_basin_volumes_Å3": {"Ba": 29.4, "Pd": 36.6, "Ag": 36.4}}, "ground_state": {"method": "r²SCAN", "program": "our DFT code", "energy_above_hull_meV_per_atom": 42, "magnetic_order": "none"}, "run_times": {"this_property": ["Our DFT code, r²SCAN single point with Bader charges (12 atoms, 216 k-points): 19 s on 16 vCPUs (AMD EPYC)."]}}